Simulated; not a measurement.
{"formula": "Ba2CaO2F2", "space_group": "I4/mmm", "property": "spin–orbit splittings at the band edges", "method": {"name": "r²SCAN with spin–orbit coupling", "program": "dft", "known_error": "In our tests on 11 semiconductors with no atom heavier than tellurium, r²SCAN's split-off energies were typically 5% under the measured ones (in Carrier and Wei, arXiv:cond-mat/0403409), while its gaps are usually too narrow, and its spin splittings have had only one test against measurement (Sakano et al., arXiv:1205.3005)."}, "notes": ["The bands, and so the gap, were made self-consistent with spin–orbit coupling, with no atom moved.", "The crystal has an inversion, which with time reversal keeps every level twofold, so no band's spins are split.", "Coordinates of k are in the reciprocal axes of the conventional cell.", "The remaining notes are on the crystal's structure and ground state.", "The gap in r²SCAN is typically 20 to 30% too narrow, by our tests."], "values": {"r²SCAN_gap_without_the_coupling_eV": 3.28, "r²SCAN_gap_with_the_coupling_eV": 3.27, "valence_top_at": "zone-boundary point k = (0, 0, 1)", "conduction_bottom_at": "Γ", "valence_spin_splitting_meV": 0, "valence_spin_splitting_coefficient_α_eV_Å": 0, "conduction_spin_splitting_meV": 0, "conduction_spin_splitting_coefficient_α_eV_Å": 0}, "structure": {"cell": {"a": 4.445, "c": 13.334}, "sites": [["Ba", "4e", 0, 0, 0.3749], ["Ca", "2a", 0, 0, 0], ["O", "4c", 0, 0.5, 0], ["F", "4e", 0, 0, 0.1795]], "relaxed_in": "r²SCAN", "starting_structure": "a calculated one from the Alexandria database"}, "ground_state": {"method": "r²SCAN", "program": "dft", "energy_above_hull_meV_per_atom": 96, "magnetic_order": "none"}, "notes_on_the_results": {"notes": ["Without the coupling, neither edge is a threefold level that lies clear of the other bands, so no split-off energy is given."]}, "run_times": {"this_property": ["r²SCAN+SOC single point with band energies (7 atoms, 75 k-points, with a search for the band edges over many further k-points): 8 s on 16 vCPUs (AMD EPYC)."]}}